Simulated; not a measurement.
{"formula": "CaC2O4", "space_group": "Pmna", "property": "Seebeck coefficient against doping and temperature", "of": {"carriers": "holes"}, "method": {"name": "Boltzmann equation at a constant relaxation time, on HSE06's bands with spin–orbit coupling, as our own script fitted them to its levels and r²SCAN's", "program": "The DFT code and BoltzTraP2 26.3.1", "known_error": "In our only tests with gaps over 1 eV in r²SCAN, on three oxides and TiCoSb, whose gaps reach 2.2 eV, it fell short of all 14 measured coefficients, typically by a third. Our checks add no k-points between the lines that a note describes, so a value can occasionally be off by several times what they show, above all where many bands cross near an edge, as in a supercell."}, "notes": ["Each mass is that of one parabolic band with as many holes and the same conductivity or Seebeck coefficient.", "The values without an axis are for grains of all orientations side by side.", "While one sign of carrier conducts, the coefficient depends on how the relaxation time changes with energy, and not on its length. The second set of values has scattering in proportion to the density of states, which in doped crystals missed measurements by more, nearly always falling short, and sometimes had the wrong sign.", "The highest power factor is sought among the dopings of 10¹⁷ to 10²¹ per cm³ that give the coefficient the carriers' own sign, and leave the Fermi level within 0.5 eV of the gap.", "Doping only moves the Fermi level in the static crystal's bands, which is crude at 10²¹ per cm³. Phonon drag and polarons are left out, and whether the crystal can be so doped or so heated isn't calculated.", "The remaining notes are on the crystal's structure and ground state.", "The gap in r²SCAN is typically 20 to 30% too narrow, by our tests."], "caution": "Some of these results are doubtful; see the notes after them.", "values": {"net_doping_per_cm3": [1e+18, 1e+19, 1e+20, 1e+21], "seebeck_coefficient_microvolt_per_K": {"300 K": [747, 549, 351, 153], "600 K": [775, 577, 378, 173], "900 K": [792, 594, 395, 191]}, "seebeck_coefficient_with_scattering_by_density_of_states_microvolt_per_K": {"300 K": [706, 508, 311, 125], "600 K": [759, 561, 362, 160], "900 K": [788, 590, 391, 190]}, "seebeck_coefficient_by_axis_microvolt_per_K": {"a": {"300 K": [712, 514, 316, 116], "600 K": [758, 560, 361, 159], "900 K": [847, 649, 451, 266]}, "b": {"300 K": [759, 560, 362, 164], "600 K": [780, 582, 382, 177], "900 K": [789, 590, 391, 186]}, "c": {"300 K": [null, null, null, null], "600 K": [null, null, null, null], "900 K": [null, null, null, null]}}, "conductivity_over_relaxation_time_1e18_per_ohm_m_s": {"300 K": [0.0024, 0.024, 0.23, 2.1], "600 K": [0.0014, 0.014, 0.14, 1.3], "900 K": [0.001, 0.01, 0.1, 0.9]}, "conductivity_over_relaxation_time_by_axis_1e18_per_ohm_m_s": {"a": {"300 K": [0.00079, 0.0078, 0.076, 0.58], "600 K": [0.00038, 0.0038, 0.037, 0.31], "900 K": [0.00028, 0.0028, 0.027, 0.25]}, "b": {"300 K": [0.0051, 0.051, 0.5, 4.6], "600 K": [0.0032, 0.032, 0.32, 2.9], "900 K": [0.0023, 0.023, 0.23, 2.1]}, "c": {"300 K": [null, null, null, null], "600 K": [null, null, null, null], "900 K": [null, null, null, null]}}, "fermi_level_below_the_valence_band_top_eV": {"300 K": [-0.17, -0.11, -0.05, 0.02], "600 K": [-0.39, -0.28, -0.16, -0.03], "900 K": [-0.63, -0.45, -0.27, -0.08]}, "conductivity_mass_in_electron_masses": {"300 K": [12, 12, 12, 14], "600 K": [20, 20, 20, 22], "900 K": [28, 28, 28, 31]}, "seebeck_mass_in_electron_masses": {"300 K": [7.1, 7.1, 7.1, 6.3], "600 K": [4.4, 4.4, 4.4, 3.8], "900 K": [3.4, 3.4, 3.3, 3.0]}, "highest_power_factor_over_relaxation_time_1e10_W_per_m_K2_s": {"300 K": 5.1, "600 K": 3.9, "900 K": 3.3}, "doping_at_that_power_factor_per_cm3": {"300 K": 7e+20, "600 K": 7e+20, "900 K": 9e+20}, "seebeck_coefficient_at_that_power_factor_microvolt_per_K": {"300 K": 190, "600 K": 205, "900 K": 202}, "gap_of_these_bands_eV": 4.93}, "structure": {"cell": {"a": 7.375, "b": 6.198, "c": 9.56}, "sites": [["Ca", "4h", 0, 0.0911, 0.1797], ["C", "4e", 0.3943, 0, 0], ["C", "4h", 0, 0.4335, 0.9307], ["O", "4h", 0, 0.2311, 0.9459], ["O", "4h", 0, 0.4667, 0.182], ["O", "8i", 0.1815, 0.0502, 0.3872]], "relaxed_in": "r²SCAN", "starting_structure": "a calculated one from the Materials Project"}, "ground_state": {"method": "r²SCAN", "program": "dft", "energy_above_hull_meV_per_atom": 70, "magnetic_order": "none"}, "notes_on_the_results": {"notes": ["The holes are so heavy that they may hop rather than move in bands, which the calculation assumes.", "The bands are r²SCAN's, corrected by a fit to HSE06's own levels at 36 k-points. Near the edges the fit misses a point that is left out of it by about 2 meV, on average.", "The bands have a gap of 4.93 eV, against a gap of 3.60 eV in r²SCAN with spin–orbit coupling.", "Within 0.3 eV of their top, the valence bands have maxima at Γ (one valley) and at the zone-boundary point k = (0.5, 0, 0.5) (one valley, 0.04 eV lower). Here k is in the reciprocal axes of the conventional cell. Valleys with a barrier of under 15 meV between them count as one. Where two bands cross, the interpolation can make the crossing look like a valley.", "The sums count the calculated bands' states within 1.2 eV of the band edges, with BoltzTraP2's limit on the Fermi function's argument (fd._FD_XMAX) set to 60. For the second set, our script finds the mean squared velocity at each energy in bins of 0.005 meV, on up to eight randomly shifted k-meshes.", "BoltzTraP2 interpolated the bands from 428 k-points that symmetry leaves distinct, and misses further points near the edges by about 1 meV. The crystal's lattice planes lie up to 9.6 Å apart, so each k-point near a band edge was put on a line of 12 across the zone, at right angles to those planes. As a check, the sums were repeated with lines of half as many, and with a Fourier series that is smoother from one line to the next, each time with other random shifts. That changes the given tables of Seebeck coefficients and conductivities by 2% or less, with a coefficient's size taken as at least 86 μV/K and at most 500. Any that it changes by over 5%, or doesn't give, is null, as is an axis's coefficient wherever its conductivity is. So is any mass or power factor that rests on one, or itself changes by over 10%, or whose best doping isn't settled.", "The remaining notes are on the crystal's structure and ground state.", "The crystal's relaxation began in space group P2/m with 28 atoms in the primitive cell, and ended within 0.03 Å of the higher symmetry of space group Pmna.", "Learned potentials relaxed some other structures of this formula and put them higher, and DFT didn't calculate them, so one may still be lower."]}, "run_times": {"this_property": ["r²SCAN+SOC single point with band energies, 5 runs (28 atoms, 24 k-points): from 22 s (bands at 6 k-points) to 77 s (bands at 69 k-points) on 16 vCPUs (AMD EPYC), summing to 4.0 min.", "Gaussian-process model of a hybrid's correction to the bands, 3 runs: 1 to 2 s each on 4 vCPUs (AMD EPYC), summing to 5 s.", "HSE06+SOC single point with band energies, 3 runs (28 atoms, 12 k-points, light settings): from 62 s (bands at 9 k-points) to 83 s (bands at 12 k-points) on 32 vCPUs (AMD EPYC), summing to 3.8 min.", "r²SCAN+SOC single point with band energies, 4 runs (28 atoms, 24 k-points): from 58 s to 1.7 min (both of those: bands at 72 k-points) on 16 vCPUs (Intel Xeon), summing to 5.3 min.", "BoltzTraP2, band interpolation and Boltzmann transport, 3 runs (28 atoms, 14 bands): from 16 s (218 irreducible k-points) to 20 s (428 irreducible k-points) on 4 vCPUs (AMD EPYC), summing to 53 s.", "BoltzTraP2, band interpolation and search for valleys (28 atoms, 14 bands, 147 irreducible k-points): 2 s on 4 vCPUs (AMD EPYC).", "Together these used 4.6 vCPU-hours."]}}